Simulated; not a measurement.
{"formula": "Li4Sn3S8", "space_group": "R-3m", "property": "electric field gradients and quadrupole couplings", "method": {"name": "r²SCAN", "program": "dft", "known_error": "In our tests on 74 crystals, 83 quadrupole couplings of various elements lay typically 10% from the measured ones, and within 25% four times in five, though small ones can be far off."}, "notes": ["The gradients are for atoms at rest. Vzz is the tensor's principal value of largest size. A coupling is the size of eQVzz/h, for the isotope's tabulated quadrupole moment Q (Stone, IAEA, INDC(NDS)-0833, 2021). A site's number counts its element's sites in the structure's order.", "Spin–orbit coupling is left out, which can move the gradients at and beside Sn. In our tests it moved some heavy elements' by next to nothing, and Bi's in Bi₂Se₃ by over half.", "The remaining notes are on the crystal's structure and ground state.", "The gap in r²SCAN is typically 20 to 30% too narrow, by our tests."], "structure": {"cell": {"a": 7.394, "c": 19.313}, "sites": [["Li", "3a", 0, 0, 0], ["Li", "3b", 0, 0, 0.5], ["Li", "6c", 0, 0, 0.3666], ["Sn", "9d", 0.5, 0, 0.5], ["S", "6c", 0, 0, 0.2422], ["S", "18h", 0.1605, 0.8395, 0.0911]], "relaxed_in": "r²SCAN", "starting_structure": "a calculated one from the Alexandria database"}, "values": {"sites": {"Li1": {"Vzz_1e21_V_per_m2": -0.021, "asymmetry": 0.0, "Vzz_axis": "along c", "isotope": "7Li", "quadrupole_coupling_size_MHz": 0.02, "highest_NQR_line_MHz": 0.01}, "Li2": {"Vzz_1e21_V_per_m2": 0.07, "asymmetry": 0.0, "Vzz_axis": "along c (towards a neighbouring Li)", "isotope": "7Li", "quadrupole_coupling_size_MHz": 0.068, "highest_NQR_line_MHz": 0.034}, "Li3": {"Vzz_1e21_V_per_m2": -0.038, "asymmetry": 0.0, "Vzz_axis": "along c (along its bonds to Li and S)", "isotope": "7Li", "quadrupole_coupling_size_MHz": 0.037, "highest_NQR_line_MHz": 0.018}, "Sn": {"Vzz_1e21_V_per_m2": 6.17, "asymmetry": 0.02}, "S1": {"Vzz_1e21_V_per_m2": -3.51, "asymmetry": 0.0, "isotope": "33S", "quadrupole_coupling_size_MHz": 5.89, "highest_NQR_line_MHz": 2.94}, "S2": {"Vzz_1e21_V_per_m2": -11.4, "asymmetry": 0.41, "isotope": "33S", "quadrupole_coupling_size_MHz": 19.2, "highest_NQR_line_MHz": 9.85}}}, "ground_state": {"method": "r²SCAN", "program": "dft", "energy_above_hull_meV_per_atom": 13, "magnetic_order": "none"}, "run_times": {"this_property": ["r²SCAN single point with electric field gradients (15 atoms, 5×5×5 k-mesh): 12 s on 4 vCPUs (Intel Xeon)."]}}